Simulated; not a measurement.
{"formula": "Ho2SiO4S", "space_group": "Pbcm", "property": "relaxed structure and formation energy", "method": {"name": "r²SCAN", "program": "our DFT code", "known_error": "On compounds of trivalent lanthanides with 4f in the core in our tests, it missed measured volumes by 1.5% and five formation enthalpies by 0.1 eV per atom on average. Its competing phases and elements may have used any of our builds. Put on one zero, their energies agreed within 0.13 meV per atom in nine of ten, but about one magnetic run in fifty ended in another state."}, "notes": ["A learned potential took the relaxation's first steps, and DFT finished it. No distortion of lower symmetry was looked for, except any that an order of spins or orbitals brings, so the crystal may be unstable against one.", "The hull is built from a list of measured and predicted phases of these elements, in the same method. Most of those were relaxed by a learned potential and then loosely by DFT, which in a few left the potential's cell as it was.", "A label such as Ho1 counts that element's sites, in the structure's order.", "Our list of phases has no other structure of this formula, so none was compared.", "Ho is calculated as trivalent, with its 4f electrons held in the core, so their moment and levels are left out. Its PAW file is pslibrary's, regenerated with an added f projector that was set by agreement with VASP.", "Holding 4f in the core leaves false steps in formation energy from one lanthanide to the next. In our tests against measurement, and relative to La₂O₃, the sesquioxides in plain r²SCAN are bound too weakly by 0.4 eV for each Pr, 0.25 for Nd and 0.1 for Sm, and too strongly by up to 0.1 for Tb to Er and 0.2 for Tm. Gd's and Lu's, with 4f in the valence, are 0.15 and 0.2 too weak on that scale. The steps are smaller in alloys. The energy above the hull mostly cancels these steps. A frozen 4f shell overstates the lanthanides' contraction. In our r²SCAN tests against measured cells, insulators' volumes were typically 2% too large with Pr or Nd and 1 to 2% too small with Dy to Tm, against 0.5% too large with Y, La or Lu.", "The gap in r²SCAN is usually too narrow, but the 4f levels that are left out, above all Pr's and Tb's, can really lie inside a wide gap, and make the real one narrower still."], "values": {"formation_energy_eV_per_atom": -3.373, "energy_above_hull_meV_per_atom": 0, "band_gap_eV": 3.12, "gap_is_direct": false, "least_direct_gap_eV": 3.15, "density_g_per_cm3": 6.89, "volume_Å3_per_atom": 13.68, "magnetic_order_without_4f_moments": "none", "dimensions_of_bonding": 3, "is_polar": false, "nearest_neighbours_Å": {"Si–O": 1.63, "Ho–O": 2.29, "Ho–S": 2.7}, "neighbours": {"Ho1": "6 O (2 at 2.29, 2 at 2.38 and 2 at 2.43 Å) and 2 S at 2.85 Å", "Ho2": "6 O (2 at 2.37, 2 at 2.40 and 2 at 2.48 Å) and 2 S at 2.70 and 2.79 Å", "Si": "4 O at 1.63 Å [SiO₄ tetrahedron, angles 104 to 119°]", "O1": "1 Si at 1.63 Å and 3 Ho (1 at 2.29, 1 at 2.38 and 1 at 2.48 Å)", "O2": "1 Si at 1.63 Å and 3 Ho (1 at 2.37, 1 at 2.40 and 1 at 2.43 Å)", "S": "4 Ho (1 at 2.70, 1 at 2.79 and 2 at 2.85 Å)"}, "shortest_distances_of_other_pairs_Å": {"Ho–Si": 2.98, "Ho–Ho": 3.56, "Si–Si": 3.72}, "lowest_mixture_of_other_formulas": [{"formula": "Ho4Si2O7S3", "space_group": "I4_1/amd", "share_of_atoms": 0.5, "formation_energy_eV_per_atom": -3.191, "structure_is_from": "the Materials Project"}, {"formula": "Ho2Si2O7", "space_group": "C2/m", "share_of_atoms": 0.344, "formation_energy_eV_per_atom": -3.536, "structure_is_by_analogy": true}, {"formula": "Ho2O2S", "space_group": "P-3m1", "share_of_atoms": 0.156, "formation_energy_eV_per_atom": -3.575, "structure_is_from": "the Materials Project"}], "energy_above_that_mixture_meV_per_atom": -4}, "measured": ["Measured at an unlisted temperature: a = 6.059 Å, b = 6.904 Å and c = 10.649 Å (Hartenbach et al., Zeitschrift für anorganische und allgemeine Chemie 628, 2907, 2002; COD 1531331). The relaxed volume is 1.8% smaller. In the measured cell, the relaxed fractional coordinates put every atom within 0.03 Å of its measured place.", "Measured on Ho2S(SiO4) (orthorhombic): density 6.77 g/cm³ (single crystal, from X-ray lattice parameters).", "Measured: volume 13.92 Å³/atom (diffraction)."], "structure": {"cell": {"a": 6.016, "b": 6.866, "c": 10.594}, "sites": [["Ho", "4c", 0.1129, 0.25, 0], ["Ho", "4d", 0.3482, 0.528, 0.25], ["Si", "4c", 0.6182, 0.25, 0], ["O", "8e", 0.2182, 0.5669, 0.0294], ["O", "8e", 0.455, 0.2395, 0.6224], ["S", "4d", 0.0384, 0.8295, 0.25]], "relaxed_in": "r²SCAN", "before_relaxation": {"source": "a measured one from the Crystallography Open Database", "space_group": "Pbcm", "cell": {"a": 6.059, "b": 6.904, "c": 10.649}, "sites": [["Ho", "4c", 0.1139, 0.25, 0], ["Ho", "4d", 0.3475, 0.5286, 0.25], ["Si", "4c", 0.6195, 0.25, 0], ["O", "8e", 0.2164, 0.5675, 0.0286], ["O", "8e", 0.4575, 0.2391, 0.6216], ["S", "4d", 0.0353, 0.8275, 0.25]]}}, "notes_on_the_results": {"notes": ["Through its 6 O and 2 S, each Ho shares faces with 2 Ho, edges with 4 Ho and 2 Si, and corners with 4 Ho and 2 Si. Through its 4 O, Si shares edges with 4 Ho, and corners with 4 Ho.", "The formation energy is relative to hcp Ho (taken without spin, though weak 5d moments would lower that metal by about 20 meV per atom in r²SCAN with 4f frozen), diamond Si, O₂ molecules and orthorhombic S₈.", "The relaxed crystal is itself among the listed phases, one from the Materials Project, and the Materials Project or the COD lists a sample in its space group.", "No moments survive from a start with parallel spins.", "The band gap is indirect, from the zone-boundary point k = (0.5, 0, 0) to Γ. The least direct gap lies at Γ. Here k is in the reciprocal axes of the conventional cell."]}, "run_times": {"relaxation_and_ground_state": ["The learned potential PET-OMat, first guess at the structure, which DFT may not use (32 atoms): 10 s on 4 vCPUs (AMD EPYC).", "Our DFT code, r²SCAN single point (32 atoms, 24 k-points, spin-polarised): 42 s on 4 vCPUs (AMD EPYC).", "Our DFT code, r²SCAN single point (32 atoms, 90 k-points): 17 s on 16 vCPUs (AMD EPYC).", "Our DFT code, r²SCAN relaxation (32 atoms, 24 k-points, 6 steps): 18 s on 16 vCPUs (AMD EPYC).", "Our DFT code, r²SCAN single point with band energies, 2 runs (32 atoms, 24 k-points): 9 s (bands at 16 k-points) and 21 s (bands at 57 k-points) on 16 vCPUs (AMD EPYC).", "Together these used 21 vCPU-minutes."]}}